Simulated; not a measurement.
{"material": "amorphous Co₈₉Hf₁₁", "nominal_atomic_percent": {"Co": 89.0, "Hf": 11.0}, "how_its_cells_were_made": "The learned potential PET-OMat-S 1.0 cooled 4 melts of about 100 atoms (starting temperature 1900 to 2100 K) at 15 to 44 K/ps, with its pressure corrected to DFT's, to 45% of their starting temperature, and then to 300 K in a few ps. VASP, in r²SCAN at one k-point, with collinear spin from a ferromagnetic start, then relaxed each glass's atoms and volume at 0 K. So fast a quench leaves more disorder than a real glass has, and the composition may really crystallise or unmix.", "cell": "Number 4 of 4. One cell's values scatter about the glass's.", "atoms_in_the_cell": {"Co": 90, "Hf": 11}, "structure": {"method": "A learned potential's quench, relaxed in r²SCAN by VASP.", "cubic_cell_side_angstrom": 10.644, "positions_angstrom": {"Co": [[9.3, 8.44, 9.32], [8.06, 4.48, 8.36], [1.57, 0.48, 2.36], [5.38, 1.75, 6.45], [3.8, 6.15, 7.07], [6.7, 0.65, 8.53], [4.3, 2.6, 4.24], [1.85, 7.25, 8.7], [1.98, 2.71, 8.85], [3.56, 2.26, 1.8], [7.51, 0.6, 6.26], [7.98, 5.46, 5.66], [2.89, 2.51, 6.32], [2.64, 4.64, 4.82], [6.37, 2.93, 8.17], [3.46, 9.11, 1.87], [0.67, 3.34, 5.21], [4.09, 1.15, 8.23], [9.6, 9.55, 5.69], [0.13, 7.74, 0.3], [2.31, 4.4, 1.82], [3.69, 0.12, 5.9], [1.45, 9.06, 6.69], [10.57, 5.76, 4.92], [8.88, 1.15, 1.24], [5.98, 8.82, 1.12], [8.71, 2.08, 7.93], [8.75, 0.06, 9.52], [5.45, 9.86, 7.25], [8.64, 5.62, 3.05], [4.9, 7.03, 2.23], [2.16, 8.9, 10.59], [5.9, 4.19, 10.15], [0.38, 2.31, 7.23], [8.38, 6.98, 0.55], [8.01, 1.7, 3.7], [8.3, 4.71, 0.06], [3.17, 9.42, 8.36], [5.9, 5.46, 8.14], [3.76, 8.41, 6.34], [5.2, 1.86, 10.14], [10.48, 5.41, 1.02], [6.15, 6.55, 10.4], [1.53, 4.85, 10.05], [0.08, 10.33, 0.52], [0.02, 1.34, 9.42], [10.1, 6.02, 9.34], [6.68, 5.37, 1.76], [1.93, 6.94, 5.84], [3.45, 3.42, 10.47], [4.87, 0.29, 1.64], [10.04, 0.1, 7.47], [4.82, 9.99, 9.88], [0.32, 4.4, 3.06], [8.56, 9.27, 0.88], [2.06, 2.66, 3.51], [1.86, 0.6, 7.72], [9.99, 7.37, 2.52], [10.39, 1.98, 3.29], [6.83, 0.3, 0.24], [7.46, 9.52, 4.77], [6.91, 8.87, 9.54], [7.51, 2.96, 6.01], [9.15, 3.76, 4.46], [7.93, 2.44, 10.13], [9.65, 4.2, 6.78], [4.13, 3.62, 8.18], [0.66, 9.5, 8.96], [4.16, 7.74, 0.01], [3.51, 0.53, 3.54], [4.57, 4.73, 3.21], [0.37, 8.21, 4.54], [7.51, 7.91, 2.64], [3.73, 5.68, 9.35], [4.18, 6.7, 4.73], [9.49, 1.64, 5.56], [1.16, 8.85, 2.17], [2.24, 6.63, 0.61], [8.75, 3.45, 2.04], [7.76, 6.82, 8.66], [5.92, 0.92, 4.37], [8.68, 7.52, 4.65], [6.4, 6.33, 4.01], [4.32, 5.22, 0.96], [4.93, 7.73, 8.51], [7.08, 10.51, 2.51], [2.54, 9.0, 4.3], [6.92, 3.99, 3.83], [10.21, 3.67, 9.18], [8.0, 9.28, 7.47]], "Hf": [[5.14, 9.05, 3.92], [1.22, 0.56, 5.13], [2.63, 0.71, 10.46], [6.2, 2.67, 1.77], [0.53, 2.7, 0.89], [1.54, 4.83, 7.36], [2.14, 6.63, 3.14], [6.43, 7.46, 6.38], [9.6, 10.07, 3.16], [5.26, 4.41, 5.85], [9.94, 7.24, 7.04]]}}, "density": {"method": "The volume that VASP's r²SCAN gave after the learned potential's quench.", "known_error": "Against 31 measured amorphous metals it was 3% high on average, and its root-mean-square error in a change was 9%.", "g_per_cm3": 10.0}}